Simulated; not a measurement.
{"formula": "C6H12K2MnN8O16", "space_group": "P-1", "property": "magnetic ground state among collinear orders", "method": {"name": "r²SCAN+U+rVV10 (U = 1.7 eV on Mn)", "program": "dft", "known_error": "On oxides and halides with a U in our tests, it told rightly whether a magnet has a net moment or is an antiferromagnet in 158 of 184, missed measured ordered moments by 0.3 μB on average, and gave an order to 10 of 11 that really have none. Its competing phases and elements may have used one too. Put on one zero, their energies agreed within 0.13 meV per atom in nine of ten, but about one magnetic run in fifty ended in another state."}, "notes": ["The moments are spins alone, and a site's is that within a sphere whose radius is about 0.4 of its atom's shortest bond.", "In our tests on oxides of divalent Mn or Ni, the gap in r²SCAN with a U was mostly too narrow, by up to 1.8 eV."], "caution": "Some of these results are doubtful; see the notes after them.", "values": {"magnetic_order": "ferromagnetic", "kind_of_order_is_decided_in_this_method": false, "net_moment_μB_per_formula_unit": 5.0, "magnetisation_T": 0.13, "site_moments_μB": {"Mn": 4.24}}, "structure": {"cell": {"a": 7.233, "b": 8.001, "c": 8.282, "alpha": 85.65, "beta": 79.15, "gamma": 78.51}, "sites": [["K", "2i", 0.0307, 0.2472, 0.4701], ["Mn", "1a", 0, 0, 0], ["C", "2i", 0.1901, 0.5818, 0.0248], ["C", "2i", 0.2874, 0.6847, 0.9], ["C", "2i", 0.4127, 0.5522, 0.8051], ["O", "2i", -0.0036, 0.2081, 0.8141], ["O", "2i", 0.0036, 0.4724, 0.7361], ["O", "2i", 0.1507, 0.1215, 0.1432], ["O", "2i", 0.2416, 0.9398, 0.5316], ["O", "2i", 0.2648, 0.8462, 0.8814], ["O", "2i", 0.3407, 0.5625, 0.3922], ["O", "2i", 0.412, 0.2859, 0.3716], ["O", "2i", 0.4658, 0.934, 0.2252], ["N", "2i", 0.0586, 0.6333, 0.1619], ["N", "2i", 0.2544, 0.412, 0.0002], ["N", "2i", 0.3873, 0.3953, 0.8686], ["N", "2i", 0.4399, 0.4321, 0.3273], ["H", "2i", 0.1889, 0.231, 0.0965], ["H", "2i", 0.27, 0.0454, 0.1669], ["H", "2i", 0.3034, 0.9021, 0.6252], ["H", "2i", 0.3446, 0.9262, 0.4356], ["H", "2i", 0.4371, -0.0039, 0.81], ["H", "2i", 0.5204, 0.8151, 0.1926]], "relaxed_in": "r²SCAN+U+rVV10 (U = 1.7 eV on Mn)", "starting_structure": "a measured one from the Crystallography Open Database"}, "ground_state": {"method": "r²SCAN+U+rVV10", "program": "dft", "energy_above_hull_meV_per_atom": 414}, "notes_on_the_results": {"notes": ["The magnetic order is undecided, since the lowest states are too close to rank with confidence. One of them has opposed spins and no net moment, and the values are for another. The spins lie 7.2 Å or more apart and hardly couple, so they would be paramagnetic at all but the lowest temperatures.", "This is the lowest state found from eight collinear starts. With the full k-points, and relaxed only where that promised a gain, the best other state, in which the share of Mn–Mn pairs that are opposed is all at 7.23 Å, all at 8.00 Å and none at 8.28 Å, lies within 0.1 meV per Mn of it. The gap depends on the order: in r²SCAN+U+rVV10 and on the same k-points, another state, with opposed spins and no net moment, has a gap that is 0.07 eV wider."]}}